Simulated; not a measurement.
{"formula": "Ni2PdSi2", "space_group": "C2/m", "property": "Bader charges", "method": {"name": "r²SCAN, with Bader's analysis of the density", "program": "our DFT code", "known_error": "In our tests on over 100 crystals, our DFT code's and VASP's mean charges of an element differed by 0.01 e in the median, and by about 0.3 e at most, in perchlorates, where our DFT code's match a calculation with all the electrons."}, "notes": ["Sites are numbered by element in the order of the structure's list, and are given only where an element's atoms differ by 0.05 e or more.", "A Bader charge is not an oxidation state: in a salt it's usually smaller, and in an alloy it also counts how the atoms share the space.", "Our own script averages the atoms' charges, and gives any maximum of the density on a bond between two like atoms of a non-metal or metalloid to those atoms.", "Electrons between the atoms, as in an electride, count as an atom's unless the density has a maximum there."], "structure": {"cell": {"a": 12.19, "b": 2.86, "c": 8.39, "beta": 123.6}, "sites": [["Ni", "4i", 0.0315, 0, 0.1837], ["Ni", "4i", 0.2515, 0, 0.6216], ["Pd", "4i", 0.3403, 0, 0.1952], ["Si", "4i", 0.3732, 0, 0.9385], ["Si", "4i", 0.4195, 0, 0.5532]], "relaxed_in": "r²SCAN", "starting_structure": "a calculated one from the Alexandria database"}, "values": {"mean_charges_e": {"Ni": -0.3, "Pd": -0.39, "Si": 0.5}, "charges_of_unlike_sites_e": {"Ni1": -0.27, "Ni2": -0.34, "Si1": 0.57, "Si2": 0.43}, "mean_basin_volumes_Å3": {"Ni": 11.2, "Pd": 15.7, "Si": 11.4}}, "ground_state": {"method": "r²SCAN", "program": "our DFT code", "energy_above_hull_meV_per_atom": 97, "magnetic_order": "none"}, "run_times": {"this_property": ["Our DFT code, r²SCAN single point with Bader charges (10 atoms, 756 k-points): 31 s on 16 vCPUs (Intel Xeon)."]}}